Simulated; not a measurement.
{"material": "amorphous In₈₇Zn₁₃ oxide", "family": "amorphous oxide semiconductors", "design": {"base": "In", "second": "Zn", "second_percent": 13, "third": null, "third_percent": 0, "fourth": null, "fourth_percent": 0}, "nominal_atomic_percent": {"In": 35.73, "O": 58.93, "Zn": 5.34}, "method": "The learned potential PET-MAD-S 1.6 cooled 6 melts of about 101 atoms (starting temperature 3100 to 3400 K) at 69 to 76 K/ps, with its pressure corrected to DFT's, to 45% of their starting temperature, and then to 300 K in a few ps. r²SCAN+rVV10 then relaxed each glass's atoms and volume at 0 K. Springs kept the hot anions from pairing. So fast a quench leaves more disorder than a real glass has, and the composition may really crystallise or unmix. VASP then calculated the cells in r²SCAN+rVV10 at one k-point, without spin. A cell counts as relaxed if no force is over 0.15 eV/Å. A learned potential proposes how the ions follow a strain or a field, and directions in which it slides are pinned. That can leave one cell's modulus a fifth too high. The moduli are Voigt's averages, an upper bound. Neighbours are counted within 1.32 times the cation's usual distance to its three nearest anions, and their means are over the cations. The mean bond length averages each kind of bond's median. The formation energy is from the elements' crystals and molecules, whose runs had their own cutoff and k-meshes, with no correction. The electrons' responses are plain r²SCAN's. ε∞ is from our DFT code, by perturbation theory on a 3×3×3 mesh, with the cells as VASP had relaxed them. The ions' part of κ is VASP's, with Born charges from a finite field at one k-point. The spectrum is VASP's, of independent electrons on a 3×3×3 mesh, with the empty bands raised by HSE06's shift. Tauc's line is fitted where α is 30,000 to 200,000 per cm, and no gap is given where it ends well below the cells' lowest transitions. The index is at 633 nm, from our DFT code's ε∞, with that spectrum's dispersion.", "check_against_measurements": {"summary": "Against measurements on dense films and bulk glasses of oxides and oxynitrides, this method's mean error, and its root-mean-square error in a change, were: density 1% low and 5% (45 cases); Young's modulus 18% low and 21% (29 cases); index 1% high and 3% (34 cases); dielectric constant κ 3% low and 37% (76 cases); Tauc gap 13% low and 23% (31 cases, and 1 with no value). Over amorphous materials of all sorts, they were 1% high and 2% for 50 bond lengths, and 1% high and 13% for 53 coordination numbers. No formation energy or thermal conductivity was compared. Those cases had ε∞ from VASP's finite field at one k-point, so the index and κ with our DFT code's ε∞ haven't been compared with measurements.", "properties": {"density": {"bar": "met", "least_change_taken_as_resolved": "12%"}, "Young's modulus": {"bar": "missed, with an error in a change of 21% (23% among films), against a bar of 11% and 64% for predicting no change", "least_change_taken_as_resolved": "26%"}, "refractive index": {"bar": "missed, with an error in a change of 4.1% among films, against a bar of 3.5% and 19% for predicting no change", "least_change_taken_as_resolved": "7%"}, "dielectric constant κ": {"bar": "missed, with an error in a change of 37% (45% among films), against a bar of 15% and 90% for predicting no change", "least_change_taken_as_resolved": "57%"}, "mean bond length": {"bar": "missed, with an error in a change of 2.7% among films, against a bar of 2% and 22% for predicting no change", "least_change_taken_as_resolved": "4%"}, "mean coordination number": {"bar": "missed, with an error in a change of 13% (15% among films), against a bar of 10% and 69% for predicting no change", "least_change_taken_as_resolved": "17%"}}}, "density_g_per_cm3": {"mean": 6.787, "standard_error": 0.046, "cells": 6}, "youngs_modulus_gpa": {"mean": 111.24, "standard_error": 4.287, "cells": 6}, "refractive_index": {"mean": 2.235, "standard_error": 0.005, "cells": 4}, "static_dielectric_constant": {"mean": 16.217, "standard_error": 0.346, "cells": 4}, "mean_coordination": {"mean": 5.452, "standard_error": 0.058, "cells": 6}, "mean_bond_length_angstrom": {"mean": 2.144, "standard_error": 0.003, "cells": 6}, "formation_energy_ev_per_atom": {"mean": -1.753, "standard_error": 0.006, "cells": 6}, "reuss_lower_bound_on_youngs_modulus_gpa": 104.397, "neighbours": {"In": {"O": {"number": 5.583, "median_distance_angstrom": 2.16}}, "O": {"In": {"number": 3.388, "median_distance_angstrom": 2.16}, "Zn": {"number": 0.41, "median_distance_angstrom": 2.01}}, "Zn": {"O": {"number": 4.562, "median_distance_angstrom": 2.01}}}, "notes_on_the_results": {"remarks": ["HSE06's highest filled and lowest empty levels at Γ, which may be a defect's, lie 2.03, 1.50, 2.03, 1.64 eV apart in the cells. It puts the six levels on each side of the gap 1.09 eV further apart, on average, than r²SCAN does.", "No Tauc gap is given, since the fitted line ends below the cells' lowest transitions.", "The cells' own indices are 2.232, 2.225, 2.232, 2.250, and those cells' mean density is 6.767 g/cm³.", "These cells' mean spectrum absorbs at the index's wavelength (α is about 2,000 cm⁻¹), so that figure is the real part."]}, "run_times": ["melt and quench on the learned potential PET-MAD-S 1.6, 6 runs (100 to 102 atoms): 2,535 to 4,192 s each on 16 vCPUs (AMD EPYC, Intel Xeon).", "r²SCAN response to a field in our DFT code, 4 runs (100 to 102 atoms): 33 to 39 s each on one H100."]}